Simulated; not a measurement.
{"material": "amorphous La₀.₈Ti₀.₂O₁.₆ on InGaAs₂", "family": "amorphous insulators on silicon, germanium and other cubic channels", "design": {"channel": "InGaAs2", "host": "La", "guest": "Ti", "share": 0.2, "nitrogen": 0}, "what": "one periodic stack of amorphous La₀.₈Ti₀.₂O₁.₆ and InGaAs₂(001), with two interfaces", "formula": "Ga24In24La40Ti10As40O92", "method": "A stack is periodic, with two abrupt interfaces on InGaAs₂(001), and has no native oxide, interlayer, hydrogen or fixed charge. Both of the channel's faces end in Ga and In. The insulator has just enough extra anions to take the electrons of the faces' cut bonds. The channel is an unstrained, ordered cell of eight atoms, and not a random alloy. The insulator was melted and quenched between the faces by the learned potential PET-MAD, with every mass set to 25 u, under restraints that keep the channel whole, its back bonds free of anions, the anions apart and the film unpolarised. Then r²SCAN relaxed it for up to about eight steps at one k-point, with the channel's inner planes held, and lined up the two sides by the potentials at their atoms. The insulator's edges are medians over 6 cells of the glass alone, which PET-MAD quenched and r²SCAN relaxed. They are from PBE0 with 1/ε∞ of exact exchange, in one snapshot of PET-MAD's zero-point and 300 K vibrations. The channel's edges are HSE06's at r²SCAN's lattice, with the valence edge raised as spin–orbit coupling raises r²SCAN's. The code is our DFT code, but for the channel's lattice and spin–orbit shift and the glass's ε∞, which are VASP's.", "check_against_measurements": {"summary": "This method failed its check, against internal photoemission from one group on 12 channels and photoemission from seven groups on silicon. Between channels, a change in the insulator's conduction edge over the channel's valence edge was 0.68 eV off (root mean square), where 0.5 was allowed and predicting no change gives 0.70. A change of insulator was 0.69 eV off for electrons, against 0.64, and 0.87 for holes, against 0.92. Without silica, both were about twice as far off as predicting no change. Against internal photoemission, the conduction edges of insulators other than silica lay 0.5 eV too low on silicon, on average, and 0.5 eV too high on germanium. Barriers for holes were 0.7 eV too high on average, and Al₂O₃'s and HfO₂'s on silicon 0.9 to 2.3 eV too high. Nine of the alloy channels weren't compared, SiGe among them. The channel's gap, which the barrier for electrons subtracts, is unchecked, as are the density, the permittivity and the bonds.", "properties": {}}, "caveats": ["The potential feels no long-range field, and it sets where the ions near the interface end up, and so the interface's dipole. Melting eight pairs again in r²SCAN moved their mean barriers by up to 0.7 eV, and the standard errors leave that out.", "A stack has a gap if r²SCAN gives it over 0.3 eV at its one k-point. The others are averaged in, and the mean is unsound if they are the majority.", "By our own rule, a cell is partly crystallised if its cations' strongest Bragg peak is over half a perfect crystal's. Glassy ones have 0.15 to 0.4 of it, and some lie between.", "The hybrid's gaps of these glasses can miss those of real films by about 2 eV either way. Silica's is 9.9 eV against a measured 8.9 (Afanas'ev and Stesmans, 2000)."], "this_stack": {"electron_barrier_ev": 3.079, "hole_barrier_ev": 1.855, "r2scan_gap_at_one_k_point_ev": 1.441}, "mean_of_all_stacks": {"electron_barrier_ev": 2.928, "hole_barrier_ev": 2.005, "percent_with_a_gap": 100.0}, "partly_crystallised": false, "strongest_bragg_peak_of_the_cations": 0.272, "mean_atom_of_the_channel_faces": {"bonds_to_insulator_anions": 2.0, "bonds_to_insulator_cations": 0.062, "bonds_along_the_face": 0.0, "share_with_under_four_bonds": 0.125}, "largest_force_left_ev_angstrom": 0.742, "quench_ps": 13.8, "structure_from_learned_potential": {"lattice_angstrom": [[11.782, 0.0, 0.0], [0.0, 11.782, 0.0], [0.0, 0.0, 33.962]], "sites_fractional": [["Ga", 0.9769, 0.9766, 0.4281], ["In", 0.2964, 0.308, 0.441], ["Ga", 0.019, 0.5221, 0.4294], ["In", 0.2482, 0.717, 0.4323], ["Ga", 0.5493, 0.0508, 0.4291], ["In", 0.71, 0.2089, 0.4333], ["Ga", 0.5242, 0.5041, 0.4247], ["In", 0.7386, 0.7266, 0.4344], ["As", 0.1227, 0.3726, 0.3936], ["As", 0.3858, 0.1419, 0.3945], ["As", 0.122, 0.8664, 0.3915], ["As", 0.3939, 0.6238, 0.3861], ["As", 0.627, 0.3664, 0.3862], ["As", 0.882, 0.1261, 0.3905], ["As", 0.6123, 0.8723, 0.3932], ["As", 0.8878, 0.6306, 0.3879], ["Ga", 0.0025, 0.2491, 0.3484], ["In", 0.2527, 0.0051, 0.3499], ["Ga", 0.0032, 0.7542, 0.3459], ["In", 0.2489, 0.4978, 0.3466], ["Ga", 0.4991, 0.2518, 0.346], ["In", 0.7494, 0.9967, 0.3478], ["Ga", 0.502, 0.7557, 0.3459], ["In", 0.7548, 0.5017, 0.346], ["As", 0.1151, 0.125, 0.3035], ["As", 0.385, 0.375, 0.3035], ["As", 0.1151, 0.625, 0.3035], ["As", 0.385, 0.875, 0.3035], ["As", 0.6151, 0.125, 0.3035], ["As", 0.885, 0.375, 0.3035], ["As", 0.6151, 0.625, 0.3035], ["As", 0.885, 0.875, 0.3035], ["Ga", 0.0, 0.0, 0.2602], ["In", 0.25, 0.25, 0.2602], ["Ga", 0.0, 0.5, 0.2602], ["In", 0.25, 0.75, 0.2602], ["Ga", 0.5, 0.0, 0.2602], ["In", 0.75, 0.25, 0.2602], ["Ga", 0.5, 0.5, 0.2602], ["In", 0.75, 0.75, 0.2602], ["As", 0.1151, 0.375, 0.2168], ["As", 0.385, 0.125, 0.2168], ["As", 0.1151, 0.875, 0.2168], ["As", 0.385, 0.625, 0.2168], ["As", 0.6151, 0.375, 0.2168], ["As", 0.885, 0.125, 0.2168], ["As", 0.6151, 0.875, 0.2168], ["As", 0.885, 0.625, 0.2168], ["Ga", 0.0, 0.25, 0.1735], ["In", 0.25, 0.0, 0.1735], ["Ga", 0.0, 0.75, 0.1735], ["In", 0.25, 0.5, 0.1735], ["Ga", 0.5, 0.25, 0.1735], ["In", 0.75, 0.0, 0.1735], ["Ga", 0.5, 0.75, 0.1735], ["In", 0.75, 0.5, 0.1735], ["As", 0.1151, 0.125, 0.1301], ["As", 0.385, 0.375, 0.1301], ["As", 0.1151, 0.625, 0.1301], ["As", 0.385, 0.875, 0.1301], ["As", 0.6151, 0.125, 0.1301], ["As", 0.885, 0.375, 0.1301], ["As", 0.6151, 0.625, 0.1301], ["As", 0.885, 0.875, 0.1301], ["Ga", 0.9999, 0.0028, 0.0877], ["In", 0.2491, 0.2506, 0.0845], ["Ga", 0.9995, 0.5008, 0.0872], ["In", 0.2493, 0.7525, 0.0867], ["Ga", 0.4984, 0.007, 0.084], ["In", 0.7436, 0.2528, 0.0862], ["Ga", 0.4988, 0.5045, 0.0862], ["In", 0.7441, 0.7541, 0.0852], ["As", 0.1158, 0.383, 0.042], ["As", 0.3743, 0.1225, 0.0362], ["As", 0.1139, 0.88, 0.044], ["As", 0.3889, 0.6354, 0.0418], ["As", 0.607, 0.3761, 0.0403], ["As", 0.8818, 0.1247, 0.0439], ["As", 0.6236, 0.8934, 0.0374], ["As", 0.8805, 0.6215, 0.044], ["Ga", 0.9823, 0.2648, 0.0033], ["In", 0.2499, 0.9786, 0.9925], ["Ga", 0.0059, 0.7423, 0.0044], ["In", 0.235, 0.5235, 0.9977], ["Ga", 0.4662, 0.2678, 0.994], ["In", 0.8006, 0.9748, 0.9939], ["Ga", 0.4879, 0.79, 0.997], ["In", 0.774, 0.4727, 0.0], ["La", 0.1263, 0.7844, 0.7013], ["O", 0.7477, 0.7386, 0.4982], ["O", 0.3103, 0.5707, 0.9425], ["O", 0.1786, 0.6023, 0.727], ["O", 0.7753, 0.2833, 0.4832], ["Ti", 0.1149, 0.2182, 0.9234], ["O", 0.4735, 0.9431, 0.5528], ["O", 0.4928, 0.1253, 0.7442], ["O", 0.1569, 0.8276, 0.7691], ["O", 0.9338, 0.4935, 0.4737], ["O", 0.382, 0.5212, 0.7682], ["La", 0.4393, 0.8961, 0.7459], ["La", 0.5512, 0.1497, 0.8137], ["O", 0.0913, 0.8711, 0.8546], ["O", 0.4403, 0.6811, 0.635], ["O", 0.2555, 0.324, 0.4989], ["O", 0.8264, 0.9627, 0.5307], ["O", 0.5135, 0.003, 0.4791], ["La", 0.3951, 0.6173, 0.7009], ["O", 0.4633, 0.6537, 0.5485], ["La", 0.7073, 0.7358, 0.9043], ["O", 0.567, 0.4852, 0.7166], ["O", 0.009, 0.2918, 0.5477], ["O", 0.796, 0.0282, 0.9349], ["O", 0.2957, 0.5051, 0.8423], ["O", 0.0038, 0.7767, 0.519], ["O", 0.8966, 0.5278, 0.5662], ["La", 0.5752, 0.5885, 0.7862], ["O", 0.8716, 0.8721, 0.4496], ["O", 0.3262, 0.7946, 0.4796], ["La", 0.6071, 0.2684, 0.5914], ["Ti", 0.3607, 0.3486, 0.6374], ["O", 0.4976, 0.4726, 0.9027], ["O", 0.2263, 0.344, 0.7675], ["La", 0.1923, 0.2148, 0.5505], ["O", 0.3111, 0.4251, 0.6811], ["O", 0.2356, 0.843, 0.5703], ["O", 0.9019, 0.3732, 0.9749], ["O", 0.0494, 0.7023, 0.9018], ["O", 0.1124, 0.3725, 0.9174], ["O", 0.041, 0.1643, 0.9661], ["La", 0.6165, 0.1194, 0.6879], ["O", 0.9673, 0.463, 0.658], ["O", 0.7009, 0.271, 0.7236], ["O", 0.7318, 0.5297, 0.9419], ["La", 0.9065, 0.1523, 0.5163], ["La", 0.4701, 0.9068, 0.6231], ["O", 0.1312, 0.6048, 0.4553], ["La", 0.6904, 0.7924, 0.6862], ["O", 0.3708, 0.8402, 0.8754], ["O", 0.4153, 0.7556, 0.8002], ["O", 0.0465, 0.6133, 0.8228], ["La", 0.3201, 0.3883, 0.9044], ["O", 0.6013, 0.7065, 0.8446], ["La", 0.5028, 0.7947, 0.5062], ["O", 0.9099, 0.8364, 0.9733], ["O", 0.4731, 0.3335, 0.7995], ["La", 0.0957, 0.4302, 0.7099], ["O", 0.2307, 0.5339, 0.5485], ["O", 0.8622, 0.8443, 0.8738], ["La", 0.8852, 0.4766, 0.812], ["O", 0.1066, 0.6496, 0.9771], ["La", 0.5933, 0.074, 0.9187], ["O", 0.8704, 0.3747, 0.8805], ["La", 0.2795, 0.0269, 0.8774], ["Ti", 0.3293, 0.3931, 0.807], ["O", 0.8596, 0.6184, 0.8689], ["La", 0.7578, 0.9147, 0.8174], ["O", 0.4742, 0.2593, 0.6586], ["O", 0.5454, 0.9335, 0.6867], ["O", 0.2166, 0.0238, 0.8104], ["O", 0.4359, 0.4401, 0.6024], ["O", 0.0614, 0.9591, 0.6727], ["La", 0.7609, 0.4525, 0.6981], ["O", 0.3641, 0.8528, 0.9729], ["La", 0.1325, 0.2014, 0.8055], ["La", 0.2363, 0.6505, 0.7957], ["O", 0.7553, 0.8409, 0.752], ["O", 0.2494, 0.2766, 0.6122], ["O", 0.469, 0.2132, 0.5411], ["La", 0.4034, 0.4453, 0.5281], ["Ti", 0.091, 0.9253, 0.8041], ["O", 0.1127, 0.7141, 0.6313], ["La", 0.0696, 0.9142, 0.6037], ["O", 0.2775, 0.2773, 0.8419], ["O", 0.9235, 0.4047, 0.7431], ["Ti", 0.9503, 0.0671, 0.6721], ["O", 0.0338, 0.035, 0.4732], ["La", 0.1719, 0.9179, 0.5075], ["O", 0.6298, 0.5846, 0.454], ["La", 0.8648, 0.1856, 0.8636], ["Ti", 0.4458, 0.0698, 0.5228], ["La", 0.8617, 0.2036, 0.7547], ["O", 0.1776, 0.9411, 0.9363], ["O", 0.262, 0.1875, 0.9236], ["O", 0.6937, 0.4553, 0.8221], ["O", 0.6717, 0.2017, 0.8746], ["Ti", 0.8685, 0.838, 0.5035], ["O", 0.4249, 0.4294, 0.4573], ["Ti", 0.9755, 0.7209, 0.855], ["La", 0.4583, 0.3322, 0.7287], ["O", 0.6136, 0.4468, 0.5493], ["La", 0.9209, 0.6412, 0.6267], ["O", 0.9337, 0.799, 0.7997], ["O", 0.7309, 0.6184, 0.6529], ["O", 0.7998, 0.0202, 0.6781], ["O", 0.2989, 0.0709, 0.5116], ["La", 0.6672, 0.3989, 0.8865], ["O", 0.9477, 0.0996, 0.6206], ["O", 0.7346, 0.3571, 0.6348], ["O", 0.5441, 0.7255, 0.7287], ["O", 0.3219, 0.8069, 0.6993], ["O", 0.6205, 0.8989, 0.8786], ["O", 0.7849, 0.6052, 0.7627], ["La", 0.2798, 0.6688, 0.5931], ["O", 0.8944, 0.834, 0.6083], ["O", 0.6326, 0.8224, 0.6143], ["O", 0.4572, 0.0885, 0.8692], ["La", 0.9836, 0.9374, 0.9181], ["O", 0.994, 0.0412, 0.7912], ["O", 0.062, 0.132, 0.8809], ["O", 0.9473, 0.2776, 0.8116], ["La", 0.5113, 0.533, 0.9642], ["La", 0.5892, 0.597, 0.6016], ["O", 0.5623, 0.7216, 0.9551], ["O", 0.5513, 0.2409, 0.9505], ["O", 0.9846, 0.1949, 0.6992], ["La", 0.0514, 0.5633, 0.523], ["La", 0.767, 0.9875, 0.5984], ["O", 0.0864, 0.0456, 0.5517], ["La", 0.9118, 0.3196, 0.6081], ["O", 0.9199, 0.7279, 0.7052], ["O", 0.754, 0.1068, 0.806], ["La", 0.7563, 0.4709, 0.5044], ["Ti", 0.4976, 0.8282, 0.843], ["O", 0.5949, 0.0727, 0.6187], ["O", 0.3706, 0.3843, 0.978], ["La", 0.2443, 0.7442, 0.924], ["La", 0.9587, 0.5054, 0.9229], ["O", 0.7813, 0.192, 0.5708], ["Ti", 0.8653, 0.7351, 0.7553], ["O", 0.5497, 0.937, 0.8053]]}, "structure_after_r2scan": {"lattice_angstrom": [[11.782, 0.0, 0.0], [0.0, 11.782, 0.0], [0.0, 0.0, 33.962]], "sites_fractional": [["Ga", 0.981, 0.9741, 0.431], ["In", 0.2856, 0.3227, 0.4443], ["Ga", 0.0173, 0.5272, 0.43], ["In", 0.2443, 0.7157, 0.4346], ["Ga", 0.5036, 0.0224, 0.4222], ["In", 0.7573, 0.2579, 0.4327], ["Ga", 0.5175, 0.5157, 0.4292], ["In", 0.7451, 0.7303, 0.4386], ["As", 0.1186, 0.3743, 0.3935], ["As", 0.3716, 0.1512, 0.3931], ["As", 0.1208, 0.8652, 0.3923], ["As", 0.3898, 0.6255, 0.3868], ["As", 0.62, 0.374, 0.3891], ["As", 0.8857, 0.123, 0.3909], ["As", 0.6125, 0.8682, 0.3933], ["As", 0.8853, 0.6346, 0.3887], ["Ga", 0.0035, 0.2509, 0.3477], ["In", 0.2488, 0.0011, 0.3489], ["Ga", 0.0033, 0.7544, 0.346], ["In", 0.2478, 0.497, 0.3469], ["Ga", 0.5003, 0.2515, 0.346], ["In", 0.7481, 0.9983, 0.3478], ["Ga", 0.5, 0.7524, 0.3456], ["In", 0.7551, 0.5025, 0.3464], ["As", 0.1151, 0.125, 0.3035], ["As", 0.385, 0.375, 0.3035], ["As", 0.1151, 0.625, 0.3035], ["As", 0.385, 0.875, 0.3035], ["As", 0.6151, 0.125, 0.3035], ["As", 0.885, 0.375, 0.3035], ["As", 0.6151, 0.625, 0.3035], ["As", 0.885, 0.875, 0.3035], ["Ga", 0.0, 0.0, 0.2602], ["In", 0.25, 0.25, 0.2602], ["Ga", 0.0, 0.5, 0.2602], ["In", 0.25, 0.75, 0.2602], ["Ga", 0.5, 0.0, 0.2602], ["In", 0.75, 0.25, 0.2602], ["Ga", 0.5, 0.5, 0.2602], ["In", 0.75, 0.75, 0.2602], ["As", 0.1151, 0.375, 0.2168], ["As", 0.385, 0.125, 0.2168], ["As", 0.1151, 0.875, 0.2168], ["As", 0.385, 0.625, 0.2168], ["As", 0.6151, 0.375, 0.2168], ["As", 0.885, 0.125, 0.2168], ["As", 0.6151, 0.875, 0.2168], ["As", 0.885, 0.625, 0.2168], ["Ga", 0.0, 0.25, 0.1735], ["In", 0.25, 0.0, 0.1735], ["Ga", 0.0, 0.75, 0.1735], ["In", 0.25, 0.5, 0.1735], ["Ga", 0.5, 0.25, 0.1735], ["In", 0.75, 0.0, 0.1735], ["Ga", 0.5, 0.75, 0.1735], ["In", 0.75, 0.5, 0.1735], ["As", 0.1151, 0.125, 0.1301], ["As", 0.385, 0.375, 0.1301], ["As", 0.1151, 0.625, 0.1301], ["As", 0.385, 0.875, 0.1301], ["As", 0.6151, 0.125, 0.1301], ["As", 0.885, 0.375, 0.1301], ["As", 0.6151, 0.625, 0.1301], ["As", 0.885, 0.875, 0.1301], ["Ga", 0.9986, 0.0035, 0.088], ["In", 0.2468, 0.2512, 0.0856], ["Ga", 0.9979, 0.5017, 0.0873], ["In", 0.2488, 0.7529, 0.0866], ["Ga", 0.498, 0.0055, 0.0844], ["In", 0.7427, 0.2529, 0.0864], ["Ga", 0.4988, 0.5044, 0.0863], ["In", 0.7428, 0.7548, 0.0848], ["As", 0.1151, 0.3837, 0.0439], ["As", 0.3653, 0.1146, 0.0405], ["As", 0.1101, 0.8789, 0.0457], ["As", 0.3871, 0.6319, 0.0435], ["As", 0.6037, 0.3732, 0.042], ["As", 0.8786, 0.1226, 0.0456], ["As", 0.6217, 0.8929, 0.0384], ["As", 0.8762, 0.6181, 0.0446], ["Ga", 0.9835, 0.2622, 0.0068], ["In", 0.2459, 0.9727, 0.9936], ["Ga", 0.0043, 0.7395, 0.0064], ["In", 0.2351, 0.5195, 0.9986], ["Ga", 0.4554, 0.2594, 0.9999], ["In", 0.7997, 0.9739, 0.9947], ["Ga", 0.4846, 0.7829, 0.9995], ["In", 0.7705, 0.4669, 0.0006], ["La", 0.1208, 0.7784, 0.7018], ["O", 0.7642, 0.7309, 0.5022], ["O", 0.3076, 0.5634, 0.9432], ["O", 0.1716, 0.5939, 0.7283], ["O", 0.7851, 0.2898, 0.4891], ["Ti", 0.1108, 0.2087, 0.9273], ["O", 0.4947, 0.9539, 0.5452], ["O", 0.4932, 0.1131, 0.7449], ["O", 0.14, 0.8185, 0.7704], ["O", 0.9308, 0.4841, 0.4719], ["O", 0.3797, 0.513, 0.7694], ["La", 0.4469, 0.8916, 0.746], ["La", 0.5475, 0.1427, 0.8142], ["O", 0.0856, 0.8583, 0.8569], ["O", 0.4323, 0.6869, 0.6361], ["O", 0.2324, 0.3427, 0.501], ["O", 0.8308, 0.9657, 0.5307], ["O", 0.5441, 0.0534, 0.4717], ["La", 0.394, 0.6135, 0.7019], ["O", 0.4618, 0.6535, 0.5479], ["La", 0.7045, 0.7312, 0.9062], ["O", 0.5701, 0.4852, 0.7182], ["O", 0.0251, 0.3007, 0.553], ["O", 0.7976, 0.0269, 0.9362], ["O", 0.2861, 0.4982, 0.8427], ["O", 0.0176, 0.8051, 0.527], ["O", 0.9003, 0.5357, 0.5602], ["La", 0.5779, 0.5921, 0.7843], ["O", 0.8787, 0.8666, 0.4516], ["O", 0.334, 0.8011, 0.4782], ["La", 0.6153, 0.2704, 0.5931], ["Ti", 0.3638, 0.3437, 0.6399], ["O", 0.4935, 0.4463, 0.9058], ["O", 0.2183, 0.3377, 0.7675], ["La", 0.2107, 0.2131, 0.5533], ["O", 0.3142, 0.4181, 0.6837], ["O", 0.2535, 0.8597, 0.5752], ["O", 0.901, 0.3679, 0.9785], ["O", 0.0447, 0.6855, 0.9039], ["O", 0.107, 0.3635, 0.9217], ["O", 0.0519, 0.1586, 0.9734], ["La", 0.6133, 0.1128, 0.6874], ["O", 0.9701, 0.4558, 0.6573], ["O", 0.6915, 0.2653, 0.7272], ["O", 0.7266, 0.5219, 0.9432], ["La", 0.9176, 0.1558, 0.5211], ["La", 0.4664, 0.9095, 0.6186], ["O", 0.1335, 0.598, 0.4578], ["La", 0.6953, 0.7946, 0.685], ["O", 0.367, 0.8312, 0.8772], ["O", 0.4163, 0.7476, 0.8013], ["O", 0.0433, 0.6077, 0.8235], ["La", 0.3101, 0.3807, 0.903], ["O", 0.5937, 0.6913, 0.8489], ["La", 0.5099, 0.784, 0.5058], ["O", 0.9079, 0.8352, 0.9765], ["O", 0.4644, 0.3229, 0.8016], ["La", 0.1007, 0.424, 0.7101], ["O", 0.2387, 0.5274, 0.5537], ["O", 0.859, 0.8355, 0.8769], ["La", 0.8903, 0.4713, 0.8097], ["O", 0.1103, 0.6502, 0.9812], ["La", 0.5947, 0.0728, 0.9186], ["O", 0.8686, 0.3727, 0.8803], ["La", 0.2763, 0.0203, 0.878], ["Ti", 0.322, 0.3882, 0.8064], ["O", 0.8529, 0.6099, 0.8695], ["La", 0.7556, 0.9108, 0.8195], ["O", 0.4792, 0.2573, 0.6602], ["O", 0.54, 0.9281, 0.6833], ["O", 0.2058, 0.0138, 0.8128], ["O", 0.4379, 0.4379, 0.6052], ["O", 0.0619, 0.9523, 0.6718], ["La", 0.7623, 0.4477, 0.6995], ["O", 0.3582, 0.8437, 0.977], ["La", 0.1281, 0.193, 0.8044], ["La", 0.2354, 0.648, 0.7958], ["O", 0.7467, 0.8342, 0.7546], ["O", 0.2513, 0.266, 0.617], ["O", 0.4646, 0.2212, 0.5432], ["La", 0.4118, 0.449, 0.5321], ["Ti", 0.0801, 0.9158, 0.806], ["O", 0.1082, 0.7139, 0.6307], ["La", 0.0617, 0.9064, 0.6012], ["O", 0.2664, 0.2714, 0.8423], ["O", 0.9229, 0.3925, 0.7427], ["Ti", 0.9399, 0.047, 0.6715], ["O", 0.0366, 0.0348, 0.4756], ["La", 0.184, 0.9251, 0.5092], ["O", 0.6129, 0.6069, 0.4593], ["La", 0.8597, 0.1839, 0.8645], ["Ti", 0.4612, 0.0841, 0.5179], ["La", 0.8555, 0.1968, 0.7551], ["O", 0.1764, 0.9342, 0.9381], ["O", 0.2578, 0.1809, 0.925], ["O", 0.6954, 0.4522, 0.8162], ["O", 0.6669, 0.2115, 0.8764], ["Ti", 0.8814, 0.8401, 0.5066], ["O", 0.4215, 0.432, 0.4605], ["Ti", 0.9705, 0.7115, 0.8565], ["La", 0.4684, 0.3281, 0.7311], ["O", 0.619, 0.4541, 0.5532], ["La", 0.9203, 0.6321, 0.6231], ["O", 0.9249, 0.7933, 0.803], ["O", 0.7335, 0.6143, 0.6527], ["O", 0.7911, 0.9997, 0.6804], ["O", 0.3137, 0.0785, 0.5068], ["La", 0.6672, 0.4113, 0.88], ["O", 0.9369, 0.0754, 0.6195], ["O", 0.7435, 0.3361, 0.64], ["O", 0.5475, 0.7228, 0.7278], ["O", 0.3156, 0.7929, 0.7081], ["O", 0.6178, 0.8896, 0.8805], ["O", 0.7885, 0.6004, 0.7618], ["La", 0.2761, 0.6751, 0.5941], ["O", 0.8837, 0.826, 0.6108], ["O", 0.6256, 0.8144, 0.6097], ["O", 0.4528, 0.0838, 0.8704], ["La", 0.9809, 0.9312, 0.9186], ["O", 0.9835, 0.0321, 0.7923], ["O", 0.05, 0.1206, 0.8866], ["O", 0.9457, 0.2706, 0.8117], ["La", 0.5075, 0.5238, 0.9641], ["La", 0.5863, 0.6048, 0.6048], ["O", 0.5627, 0.7138, 0.9594], ["O", 0.5448, 0.1998, 0.9631], ["O", 0.9616, 0.1865, 0.6921], ["La", 0.0693, 0.4952, 0.5233], ["La", 0.7583, 0.9771, 0.5959], ["O", 0.0981, 0.0553, 0.5531], ["La", 0.9217, 0.2907, 0.6181], ["O", 0.9155, 0.7353, 0.7068], ["O", 0.7493, 0.1034, 0.8083], ["La", 0.7646, 0.4962, 0.5107], ["Ti", 0.4944, 0.8175, 0.8449], ["O", 0.5929, 0.0722, 0.6174], ["O", 0.3668, 0.3772, 0.9818], ["La", 0.238, 0.7369, 0.9244], ["La", 0.9545, 0.4978, 0.9227], ["O", 0.7878, 0.1906, 0.5727], ["Ti", 0.8618, 0.7342, 0.7567], ["O", 0.5484, 0.9282, 0.8079]]}, "definitions": "The barrier for holes is the channel's valence edge less the insulator's, and that for electrons is the insulator's conduction edge less the channel's. By our own rule, the glass's valence edge passes over one filled level for every 20 anions, which in oxides usually puts it 0.2 to 0.7 eV under the highest, and with nitrogen can put it further. Its conduction edge passes over up to as many empty levels that are spread over fewer than ten atoms.", "run_times": ["r²SCAN and HSE06 on the channel's crystal in our DFT code (8 atoms): 279 s on 16 vCPUs (AMD EPYC).", "melt, quench and vibrations of the glass with PET-MAD, 6 runs (91 atoms): 893 to 1,368 s each on 4 vCPUs (AMD EPYC, Intel Xeon).", "r²SCAN relaxation of the glass in our DFT code, 6 runs (91 atoms): 183 to 804 s each on 16 vCPUs (AMD EPYC, Intel Xeon).", "levels of the glass in our DFT code, once with HSE06 and twice with dielectric-dependent PBE0, 6 runs (91 atoms): 216 to 385 s each on 16 vCPUs (AMD EPYC).", "melt and quench of the insulator on the channel with PET-MAD, 10 runs (230 atoms): 538 to 1,530 s each on 16 vCPUs (AMD EPYC, Intel Xeon).", "r²SCAN relaxation of the stack in our DFT code, 10 runs (230 atoms): 314 to 923 s each on 16 vCPUs (AMD EPYC)."]}